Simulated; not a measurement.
{"formula": "Sr2RuO4", "space_group": "I4/mmm", "property": "the elastic constants, and the bulk, shear and Young's moduli", "method": {"name": "small strains, starting from the crystal as relaxed in PBE", "program": "our DFT code", "run_in": "PBE", "as_run": ["Our DFT code strained the relaxed crystal, in PBE."], "in_general": "The cell is strained slightly along each independent direction, its atoms are relaxed, and the elastic constants are read from the stresses, in the ground state's own method and magnetic order. The moduli are Hill's means for a dense polycrystal at 0 K. They say how a perfect crystal gives at first, and nothing of when it yields or breaks. Our DFT code, VASP or ABINIT gives the forces and stresses, and our own scripts fit the constants to them. Outside our DFT code they also relax the atoms, and they correct VASP's stress for its cutoff."}, "notes": ["Our DFT code strained the relaxed crystal, in PBE."], "structure": {"cell": {"a": 3.878, "c": 12.89}, "sites": [["Sr", "4e", 0, 0, 0.3523], ["Ru", "2a", 0, 0, 0], ["O", "4c", 0, 0.5, 0], ["O", "4e", 0, 0, 0.1625]], "relaxed_in": "PBE", "starting_structure": "a measured one from the Crystallography Open Database"}, "values": {"bulk_modulus_in_GPa": 136, "shear_modulus_in_GPa": 61, "Young's_modulus_in_GPa": 160}, "notes_on_the_results": {"notes": ["Elastic constants in GPa (atoms relaxed under strains of about 2%, x along a and y in the plane of a and b): C₁₁ = 227, C₁₂ = 135, C₁₃ = 71.1, C₃₃ = 224, C₄₄ = 61.7, C₆₆ = 55.7.", "A polycrystal, by Hill's mean: bulk modulus 136 GPa, shear modulus 61.2 GPa, Young's modulus 160 GPa, Poisson's ratio 0.30."]}, "run_times": {"this_calculation": ["Our DFT code, PBE relaxation in a fixed cell for the elastic constants, 4 runs (7 atoms, 18×18×18 k-mesh, 5 steps): 28 s to 1.7 min each on 16 vCPUs (AMD EPYC), summing to 4.7 min."]}}